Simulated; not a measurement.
{"formula": "MgCd4Te5", "space_group": "I-4m2", "property": "electronic permittivity and Born charges", "method": {"name": "HSE06 perturbation theory, with the ions held, on the structure from r²SCAN+rVV10", "program": "dft", "known_error": "In our tests of HSE06 on 19 crystals without moments, the electronic permittivity was typically 2% from the measured one, and at worst 35% too low."}, "notes": ["Those differ slightly, which adds to the error of any difference between the runs, and can by itself fail a check.", "The structure's stability wasn't tested in HSE06.", "The values leave out spin–orbit coupling.", "The remaining notes are on the crystal's structure and ground state.", "The gap in r²SCAN+rVV10 is typically 20 to 30% too narrow, by our tests.", "With spin–orbit coupling a gap in r²SCAN+rVV10 is usually too narrow, so it needn't be nearer the real one than the gap without."], "caution": "Some of these results are doubtful; see the notes after them.", "structure": {"cell": {"a": 4.602, "c": 32.477}, "sites": [["Mg", "2a", 0, 0, 0], ["Cd", "4e", 0, 0, 0.1997], ["Cd", "4e", 0, 0, 0.4009], ["Te", "2c", 0, 0.5, 0.25], ["Te", "4f", 0, 0.5, 0.0484], ["Te", "4f", 0, 0.5, 0.6494]], "relaxed_in": "r²SCAN+rVV10", "starting_structure": "a calculated one, made by putting other elements into a structure from the Materials Project or the Crystallography Open Database and relaxing it with the learned potential PET-OMat"}, "values": {"electronic_permittivity": null, "refractive_index": null, "principal_refractive_indices": null, "birefringence": null, "reflectance_below_the_gap": null, "electronic_polarisability_Å3_per_formula_unit": null, "electronic_permittivity_tensor": null, "born_charges_e": null}, "ground_state": {"method": "r²SCAN+rVV10", "program": "dft", "energy_above_hull_meV_per_atom": 1, "magnetic_order": "none"}, "notes_on_the_results": {"notes": ["The numbers that follow are only as calculated, and are too unsure to count as results. The response to a field didn't converge with the k-points of our usual mesh, and a run on a finer one gave no result.", "Electronic permittivity ε∞, with the ions held: 6.31 in the plane of a and b and 6.25 along c, with a mean of 6.29. Well below the gap and above the vibrations, the mean gives a refractive index of 2.508, and the birefringence is 0.012, with the lower index for a field along c.", "Born charges in e, as means over directions: Mg +2.00 (principal values +1.88, +1.88 and +2.25), Cd1 +2.16, Cd2 +2.20, Te1 −2.15, Te2 −2.15, Te3 −2.13.", "Where the gap without exact exchange is narrow or closed, as it is here, HSE06's electronic permittivity can be far off."]}, "run_times": {"this_property": ["HSE06 single point (10 atoms, 25 k-points): 25 s on 16 vCPUs (AMD EPYC).", "HSE06 DFPT permittivity and Born charges with their ground state (10 atoms, 25 k-points): 9.6 min on 32 vCPUs (AMD EPYC).", "r²SCAN DFPT permittivity and Born charges with their ground state (10 atoms, 25 k-points): 2.9 min on 4 vCPUs (AMD EPYC).", "r²SCAN DFPT permittivity and Born charges with their ground state (10 atoms, 81 k-points, 200-point k-mesh for the density and further k-points of its own for the field's response): 7.5 min on 4 vCPUs (Intel Xeon 6975P-C).", "HSE06 DFPT permittivity and Born charges with their ground state, unfinished (10 atoms, 144 k-points): 10 h on 32 vCPUs (AMD EPYC).", "Together these used 326 vCPU-hours."]}}